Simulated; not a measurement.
{"formula": "Ba3ZnSi2", "space_group": "P2_1/c", "property": "effective masses", "method": {"name": "r²SCAN without spin–orbit coupling or phonons, as the bare bands' conductivity masses, averaged over each edge's carriers at 300 K", "program": "The DFT code and BoltzTraP2 26.3.1", "known_error": "In our tests against HSE06 with spin–orbit coupling, r²SCAN's mean masses were 8% off for the electrons of 12 semiconductors and 13% off for the holes of nine, which were mostly too light."}, "notes": ["A carrier's mass is the harmonic mean over directions.", "The distance to the next band is the least at one k-point, among the states within 0.1 eV of the edge.", "Coordinates of k are in the reciprocal axes of the conventional cell."], "values": {"electron_mass_mₑ": 2.4, "electron_masses_by_direction_mₑ": {"at 6° from the normal to the bc plane": 2.2, "along b": 2.4, "at 6° from c": 2.7}, "electron_density_of_states_mass_mₑ": 4.6, "effective_density_of_conduction_states_at_300_K_per_cm3": 2.5e+20, "conduction_bottom_at": "near k = (0.44, 0.17, −0.33)", "distance_to_the_next_conduction_band_eV": 0.0, "hole_mass_mₑ": 1.6, "hole_masses_by_direction_mₑ": {"along b": 1.1, "at 14° from the normal to the bc plane": 1.5, "at 14° from c": 3.3}, "hole_density_of_states_mass_mₑ": 1.9, "effective_density_of_valence_states_at_300_K_per_cm3": 6.3e+19, "valence_top_at": "Γ", "distance_to_the_next_valence_band_eV": 0.03}, "structure": {"cell": {"a": 8.002, "b": 11.314, "c": 10.596, "beta": 109.53}, "sites": [["Ba", "4e", 0.2068, 0.0245, 0.3872], ["Ba", "4e", 0.2463, 0.0638, 0.9784], ["Ba", "4e", 0.29, 0.7234, 0.1869], ["Zn", "4e", 0.2177, 0.1786, 0.6729], ["Si", "4e", 0.0312, 0.7068, 0.3774], ["Si", "4e", 0.4487, 0.0455, 0.7259]], "relaxed_in": "r²SCAN", "starting_structure": "a calculated one from the Alexandria database"}, "ground_state": {"method": "r²SCAN", "program": "dft", "energy_above_hull_meV_per_atom": 42, "magnetic_order": "none"}, "notes_on_the_results": {"notes": ["The remaining notes are on the crystal's structure and ground state.", "At its size, the gap in r²SCAN is typically 20 to 40% too narrow, by our tests, and can be under half the real one."]}, "run_times": {"this_property": ["r²SCAN single point with band energies, 7 runs (24 atoms, 24 k-points): from 11 s (bands at 2 k-points) to 2.4 min (bands at 320 k-points) on 16 vCPUs (AMD EPYC), summing to 7.3 min.", "BoltzTraP2, band interpolation and Boltzmann transport (24 atoms, 12 bands, 520 irreducible k-points): 10 s on 4 vCPUs (AMD EPYC).", "Together these used 2.0 vCPU-hours."]}}